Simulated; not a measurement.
{"formula": "Ca2GaSnN", "space_group": "P2_1/m", "property": "orbital make-up of the electronic states", "method": {"name": "r²SCAN, with Löwdin's projections of the states", "program": "our DFT code", "known_error": "In our tests on 61 crystals, our DFT code and VASP agreed within 0.05 eV on a centre and 1 point on a share nine times in ten, but another choice of orbitals often changes a share by 10 to 60% of itself, and typically moves a centre by 0.1 eV, or by 0.3 for an early metal's d and 0.7 for a metal's p."}, "notes": ["Our DFT code projects the states on free atoms' orbitals, made orthogonal by Löwdin's method, and our own script averages over energy, so counts and shares are approximate.", "A shell's centre is the mean energy of the middle 80% of its filled states, over all its element's atoms, and its marks are the means around their 10% and 90% points. Its count includes its share of the bonds, so a formally empty shell has one too.", "What a shell has below the lowest energy that is counted, as in the 2s bands of N, O and F, is left out, so its count can be short.", "Energies are from the Fermi level, and states are counted down to −12 eV, or −17 for Ga 4s and Sn 5s. A shell may have gaps between its marks, so its centre is a mean and needn't be a level. Weight in a distant band can pull a mark far out, and the centre too.", "Densities of states are of both spins, and are converged to about 5%, except beside narrow peaks and in dips. Those at the Fermi level are averaged over about 0.1 eV, so beside a steep edge they take in its tail.", "The rest of the states lies in shells that aren't named, such as most elements' outer s, or in no orbital, as between the atoms. Most metals' empty p shells aren't projected on, so their neighbours' counts and shares take in part of that weight.", "The empty d shell of Ca is projected on for the shares, and not for the counts.", "The d shell of Ca is wide enough to take in part of the neighbours' states, so its weight at the Fermi level can be too high.", "These states are calculated without spin–orbit coupling, which would split Sn 5p."], "caution": "The crystal's structure or ground state is in some doubt; see the notes after the results.", "structure": {"cell": {"a": 6.84, "b": 4.087, "c": 8.452, "beta": 108.78}, "sites": [["Ca", "2e", 0.1871, 0.25, 0.4675], ["Ca", "2e", 0.1909, 0.25, 0.8633], ["Ga", "2e", 0.546, 0.25, 0.2643], ["Sn", "2e", 0.6939, 0.25, 0.8037], ["N", "2e", 0.8351, 0.25, 0.3353]], "relaxed_in": "r²SCAN", "starting_structure": "a calculated one, made by putting other elements into a structure from the Materials Project or the Crystallography Open Database and relaxing it with the learned potential PET-OMat"}, "values": {"filled_shells": {"Ga 4s": {"electrons_per_atom": 1.1, "centre_eV": -7.57, "lower_mark_eV": -13.0, "upper_mark_eV": -4.4}, "Ga 4p": {"electrons_per_atom": 2.0, "centre_eV": -3.87, "lower_mark_eV": -8.5, "upper_mark_eV": -1.3}, "Sn 5s": {"electrons_per_atom": 1.4, "centre_eV": -7.46, "lower_mark_eV": -9.3, "upper_mark_eV": -3.3}, "Sn 5p": {"electrons_per_atom": 3.5, "centre_eV": -2.24, "lower_mark_eV": -5.2, "upper_mark_eV": -1.1}, "N 2p": {"electrons_per_atom": 4.6, "centre_eV": -3.22, "lower_mark_eV": -5.0, "upper_mark_eV": -1.7}}, "states_at_the_fermi_level_per_eV_per_atom": 0.09, "mean_states_per_eV_per_atom_in_ranges_from_the_fermi_level": {"−1.5 to 0 eV": 0.22, "−0.3 to 0 eV": 0.049, "0 to 0.3 eV": 0.19, "0 to 1.5 eV": 0.33}, "shares_at_the_fermi_level_percent": {"Ca 3d": 36, "Ga 4p": 33, "Sn 5p": 15, "N 2p": 7, "Ga 4s": 2, "the rest": 6}, "states_at_the_fermi_level_per_eV_per_atom_of_its_element": {"Ca 3d": 0.081, "Ga 4s": 0.01, "Ga 4p": 0.15, "Sn 5s": 0.001, "Sn 5p": 0.069, "N 2p": 0.034}}, "ground_state": {"method": "r²SCAN", "program": "our DFT code", "energy_above_hull_meV_per_atom": 33, "magnetic_order": "none"}, "notes_on_the_results": {"notes": ["Within 1.5 eV of the Fermi level the density of states, per eV and atom and averaged over about 0.1 eV, is highest (0.69) at the lower end of that range. Within 1.5 eV of the Fermi level it is lowest (0.044) at −0.15 eV.", "The remaining notes are on the crystal's structure and ground state.", "The ground state's bands, in r²SCAN, touch or overlap only slightly, and that functional can close a real gap."]}, "run_times": {"this_property": ["Our DFT code, r²SCAN single point with density of states, 2 runs (10 atoms, 270 k-points, 1,280-point k-mesh for the density of states): 39 to 41 s each on 16 vCPUs (AMD EPYC).", "Of these, the runs added for the analysis of the shells (methods run: r²SCAN) used 11 vCPU-minutes.", "Of these, the runs added for the analysis of the Fermi level (methods run: r²SCAN) used 10 vCPU-minutes.", "A calculation may also rest on runs that weren't added for it."]}}